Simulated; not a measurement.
{"formula": "NaTl3Mn2Cl8", "space_group": "P-3m1", "property": "magnetocrystalline anisotropy and orbital moments", "method": {"name": "r²SCAN with spin–orbit coupling, in the projected form, by second variation", "program": "dft", "known_error": "On insulators with first-row d³ or high-spin d⁵ ions in our tests, it missed the measured anisotropy by up to 0.35 meV per magnetic atom. On eight of those in the DFT code, second variation missed by up to 0.13 meV, which was half of that crystal's measured value, and gave the wrong sign for one with a tiny anisotropy. r²SCAN has no unique form for spins that can tilt. On 60 random magnets with small cells, in the DFT code but with older PAW data and coarser k-meshes, the spin–orbit part in its multicollinear form, which we trust less, differed from the projected form's by a median of 21%, and had the other sign for 6. In the projected form, second variation came within 10% of self-consistent runs for 56 of the 58 of those that had both."}, "notes": ["The anisotropy is for 0 K, and includes the dipolar energy. We haven't tested the orbital moments against measurements.", "An element's sites are numbered as they come in the structure.", "The remaining notes are on the crystal's structure and ground state.", "In our tests on five chlorides and bromides, the gap in r²SCAN with a U was up to 1.5 eV too narrow.", "With spin–orbit coupling a gap in r²SCAN+U+rVV10 is usually too narrow, so it needn't be nearer the real one than the gap without.", "r²SCAN+U+rVV10 can choose the wrong magnetic order, or give one to a crystal that really has none."], "caution": "Some of these results are doubtful; see the notes after them.", "values": {"anisotropy_constant_MJ_per_m3": 0.0063, "anisotropy_energy_meV_per_magnetic_atom": 0.0078, "easy_axis": "[0.50 1 −0.95]", "hard_axis": "[121]", "direction_is_clear_of_the_known_error": false, "orbital_moments_μB": {"spins along [0.50 1 −0.95]": {"Mn": 0.005}, "spins along a": {"Mn": 0.006}}}, "structure": {"cell": {"a": 7.134, "c": 9.014}, "sites": [["Na", "1a", 0, 0, 0], ["Tl", "1b", 0, 0, 0.5], ["Tl", "2d", "1/3", "2/3", 0.1059], ["Mn", "2d", "1/3", "2/3", 0.6878], ["Cl", "2d", "1/3", "2/3", 0.432], ["Cl", "6i", 0.1628, 0.8372, 0.8048]], "relaxed_in": "r²SCAN+U+rVV10 (U = 1.7 eV on Mn)", "starting_structure": "a calculated one from the Alexandria database"}, "ground_state": {"method": "r²SCAN+U+rVV10", "program": "dft", "energy_above_hull_meV_per_atom": 84, "magnetic_order": "antiferromagnetic"}, "notes_on_the_results": {"notes": ["In the calculated order, spins are opposed in 2/3 of the Mn–Mn pairs at 5.33 Å and in 2/3 at 6.97 Å. The real crystal's pattern can be another.", "Spin–orbit coupling is added to the collinear state by second variation. In r²SCAN the spin moments within atomic spheres are Mn ±4.22, Cl1 ±0.04, Cl2 ±0.05 μB. This calculation leaves out the U, so its moments and gap differ from the ground state's. Without spin–orbit coupling, and on a rough k-mesh, the gap is about 3.8 eV.", "The easiest direction comes out as [0.50 1 −0.95]. Spins along a cost 0.0078 meV per magnetic atom more, and along [121], the hardest, 0.0136. The barrier between the first two is K = 0.0063 MJ/m³. K is less than semilocal functionals usually miss by in an insulator, so which direction is easier isn't settled. The order has less symmetry than the crystal, and this is for the domain whose spins are reversed by the shortest step along [110] and kept by that along a.", "In meV per magnetic atom, the energy along a less that along [0.50 1 −0.95] is made of −0.0014 from spin–orbit coupling in second variation and +0.0091 from the dipolar fields between the atoms (without a sample's shape). Half the change in each element's spin–orbit energy is Na +0.0000, Tl +0.0222, Mn −0.0061, Cl −0.0161. That splits what two elements cause together equally between them, and would add up to the first part if second order were exact.", "Orbital moments are means over a site's atoms, projected on orthogonalised (Löwdin) atomic orbitals, in second variation, and positive where parallel to the atom's spin.", "The elements' parts nearly cancel, so second variation may be far off a self-consistent result.", "The dipolar part is summed over the spin density of the run without spin–orbit coupling. It leaves out each atom's field on itself, taking an atom to be all the points that lie nearest to it. With touching spheres as the atoms, it would be +0.0055 meV per magnetic atom, in place of +0.0091.", "In its projected form, r²SCAN sees the spin density only along the direction that is being tested, so a tilt of the spins away from that direction has no exchange field.", "By the DFT code's own check, second variation's spin–orbit part may be off even in sign, through terms of higher order in the coupling or too coarse a k-mesh.", "The finest k-mesh has 144 points, with a smearing of 0.05 eV. The directions are compared by their free energies at that smearing. The PAW data and the cutoff, of 528 eV, are the defaults of the DFT code.", "The remaining notes are on the crystal's structure and ground state.", "The ground state's band edges weren't searched for again with spin–orbit coupling, so its gap with that may be too wide."]}, "run_times": {"this_property": ["r²SCAN single point (28 atoms, 18 k-points, spin-polarised): 34 s on 8 vCPUs (Intel Xeon).", "NumPy and SciPy, dipolar sum over the spin density: 34 s on 8 vCPUs (Intel Xeon).", "r²SCAN single point with force-theorem magnetic anisotropy, continued from the converged state, 2 runs (28 atoms, 18 k-points, spin-polarised): 2.4 min and 7.5 min (144-point k-mesh for the non-self-consistent bands) on 8 vCPUs (Intel Xeon).", "Together these used 88 vCPU-minutes."]}}